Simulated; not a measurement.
{"material": "amorphous SiO₂/largely crystalline HfO₂ with an oxide layer of 50% Tm and 50% Zr", "family": "dipole layers between amorphous silica and largely crystalline hafnia", "design": {"dopant": "Tm", "codopant": "Zr", "share": 50}, "added_cations_1e14_per_cm2": {"Tm": 3.63, "Zr": 3.63}, "method": "Learned potentials made this structure. NEP89 quenched the two films, and PET-MAD relaxed them, and then, with every mass set to 25 u, melted the middle of the stack at 5000 K, held it at 3200 K for 4.5 ps, cooled it to 1400 K in 9 ps and then to 100 K, and relaxed it. r²SCAN in our DFT code at 500 eV (PAW, Γ point, dipole correction) then relaxed it for up to 12 steps, towards 0.12 eV/Å. Atoms tagged 0 stayed where the potentials put them, and those tagged 2 moved as one body. The undoped stacks' and crystalline oxides' values were calculated beforehand in our DFT code, with the same PAW files. A threshold shift is the vacuum step of a blank, which is the same stack with a layer of HfO₂, less this stack's. The learned potential is poor for open 4f shells, so it melted Lu in place of Tm, and only the DFT relaxation tells the two apart. There Tm is trivalent, with its 4f electrons held in the core, so their levels are left out of the gap.", "check_against_measurements": "This method missed its check: for six elements, differences between mean shifts were 0.32 V off, where 0.25 was allowed and predicting no change gives 0.44. That supports a large change's direction, and not its size. The other quantities are unchecked. No measured shift was compared for Tm. No measured shift was compared for Zr.", "limits": "There is no silicon channel, gate metal or fixed charge, and the layer was put at the interface by hand. The potentials have no explicit long-range electrostatics. PET-MAD's energies favour large dipoles more than r²SCAN's do, so it probably exaggerates differences between layers. The slab's free faces can set its gap. The melt's height is fixed by an assumed volume for each oxide, which the added thickness mostly repeats.", "note": "This is one small glass. Its step scatters from glass to glass by 0.6 to 1.2 V, depending on the layer, so only the mean of many is a prediction. A state's shares are as our DFT code divides it among the atoms, and another division would give other shares.", "caution": "Some of these results are doubtful; see the notes after them.", "zero_of_the_shifts": "The blank only adds HfO₂ to HfO₂, which should shift nothing, yet its vacuum step lies 0.26 ± 0.05 V from that of the stack with no layer, for an unknown cause. So the zero of these shifts is unsure by about that much, and those from the blank were mostly more negative than the measured ones. This layer's mean shift is negative from the blank and positive from the stack with no layer, so the calculation doesn't show which way it moves a threshold.", "threshold_shift_of_all_cells_V": {"mean": -0.135, "standard_error": 0.071, "cells": 128, "mean_from_the_stack_with_no_layer": 0.13}, "r2SCAN": {"vacuum_step_hafnia_less_silica_eV": -0.547, "slab_gap_eV": 3.83, "highest_filled_state_shares": {"O": 0.94, "Si": 0.0, "Hf": 0.06, "Tm": 0.0, "Zr": 0.0}, "lowest_empty_state_shares": {"O": 0.37, "Si": 0.0, "Hf": 0.14, "Tm": 0.01, "Zr": 0.48}, "threshold_shift_V": -1.098, "largest_force_left_eV_per_angstrom": 0.706, "dopants": {"Tm": {"effective_coordination_number": 5.22, "oxygen_bond_angstrom": 2.197, "share_of_its_oxygens_on_Si": 0.5, "share_of_its_oxygens_on_Hf": 0.44}, "Zr": {"effective_coordination_number": 5.95, "oxygen_bond_angstrom": 2.132, "share_of_its_oxygens_on_Si": 0.1, "share_of_its_oxygens_on_Hf": 0.8}}, "Si_O_Si_bridges": 44, "oxygens_on_one_Si": 8, "O_O_bonds": 0}, "structure_from_the_learned_potentials": {"cell_angstrom": [10.5, 10.5, 29.0], "elements": "O O O O O O Si Si Si O O O Si O Si Si Si Si O O O O O Si O O O Si O O Si O O O Si O O O Si O O Si O O O O O Si Si O Si O O O O O Si O O Si O Si O Si Si Si O O Si O O O O Hf Hf O Hf Hf O O Hf O O O Hf O O O O O O O Hf O Hf O O O O O Hf Hf O O O Hf Hf Hf O Hf O Hf O O O Hf O Hf O O O O O Hf O O O O O Hf O O Hf O Hf O O O Hf O O Hf Hf O O O O O O Tm Zr O Tm O Tm Tm O Zr O O O O Zr O O Zr", "tags": "1100110000001101000110000111010110110110110000010000101110000101010101111222211212222121212221212122212221121111211212122121111222121111111122121111111111111111111111", "positions_angstrom": [[3.087, 4.584, 13.23], [0.872, 5.308, 11.822], [2.245, 6.961, 5.898], [9.739, 0.756, 5.111], [0.544, 1.193, 10.921], [7.183, 10.151, 9.995], [4.377, 3.445, 6.679], [8.325, 4.834, 6.459], [2.793, 5.748, 6.826], [3.972, 4.904, 6.047], [1.731, 2.239, 8.749], [9.006, 8.667, 5.439], [4.947, 0.195, 12.102], [3.012, 7.426, 13.269], [6.05, 4.673, 8.687], [7.786, 0.402, 11.3], [5.438, 9.182, 6.515], [8.047, 7.608, 6.236], [8.058, 1.578, 6.882], [2.17, 3.055, 11.409], [3.934, 7.684, 10.584], [2.16, 9.079, 7.648], [0.265, 2.458, 6.688], [9.608, 6.411, 8.47], [4.755, 3.789, 8.239], [6.838, 3.989, 9.957], [1.154, 9.358, 12.137], [0.195, 10.132, 11.168], [3.973, 8.956, 5.84], [8.79, 4.391, 11.79], [6.451, 1.424, 6.759], [7.964, 1.98, 11.086], [3.217, 5.258, 10.527], [10.213, 9.863, 7.318], [10.066, 4.886, 10.951], [0.03, 3.65, 10.007], [1.187, 9.284, 5.241], [5.53, 6.061, 9.316], [6.852, 3.892, 14.312], [9.506, 5.06, 7.572], [9.513, 6.096, 10.035], [2.384, 4.662, 11.782], [5.422, 9.258, 8.158], [1.712, 4.614, 7.298], [3.032, 2.526, 6.565], [6.487, 8.022, 6.109], [5.645, 2.652, 6.047], [3.972, 6.378, 9.617], [9.346, 2.083, 6.022], [3.34, 6.514, 8.138], [2.411, 8.58, 6.112], [6.914, 4.845, 7.306], [6.589, 0.317, 12.512], [8.411, 7.38, 7.845], [0.343, 9.441, 9.73], [9.134, 10.14, 11.704], [1.141, 2.493, 10.238], [0.404, 7.352, 8.241], [8.251, 6.157, 5.522], [1.647, 2.975, 7.32], [6.047, 0.08, 5.956], [4.242, 7.628, 12.182], [5.942, 1.275, 8.292], [7.498, 3.512, 11.37], [10.173, 9.781, 5.697], [5.786, 10.455, 9.214], [8.738, 3.546, 5.538], [4.79, 0.31, 10.48], [0.667, 8.96, 8.262], [6.575, 3.549, 12.725], [9.133, 1.356, 14.353], [3.976, 1.029, 13.058], [5.604, 4.372, 20.248], [2.08, 4.411, 22.357], [9.077, 4.405, 22.363], [0.328, 0.27, 22.065], [0.333, 6.994, 23.458], [7.29, 7.942, 19.703], [8.29, 9.244, 15.256], [7.331, 5.52, 22.078], [9.144, 5.75, 17.968], [7.331, 0.271, 22.072], [5.582, 5.851, 23.889], [0.312, 2.991, 21.874], [3.829, 1.742, 23.458], [8.985, 9.334, 20.28], [2.078, 0.602, 23.875], [0.174, 1.244, 19.442], [5.577, 3.039, 23.842], [5.181, 7.055, 19.547], [2.088, 8.294, 23.821], [3.847, 8.244, 21.87], [0.324, 1.743, 23.457], [1.024, 8.778, 15.168], [3.838, 6.997, 23.457], [2.07, 2.53, 18.342], [9.084, 8.292, 23.835], [2.476, 6.006, 15.899], [2.084, 5.855, 23.881], [2.071, 3.041, 23.824], [5.583, 9.656, 22.353], [1.219, 7.427, 16.667], [9.08, 0.596, 23.883], [3.832, 0.271, 22.063], [5.588, 8.293, 23.833], [7.202, 3.268, 19.607], [5.868, 0.332, 18.42], [5.583, 4.406, 22.366], [5.971, 10.236, 16.448], [3.865, 5.447, 19.763], [2.09, 4.351, 20.24], [6.906, 8.336, 16.372], [5.574, 0.596, 23.881], [9.079, 4.015, 20.084], [3.624, 3.065, 15.875], [7.327, 1.743, 23.465], [6.517, 2.562, 15.285], [9.079, 9.656, 22.356], [8.989, 0.95, 16.807], [9.086, 5.849, 23.887], [3.837, 2.992, 21.876], [5.286, 7.53, 15.518], [3.835, 5.518, 22.073], [0.51, 7.865, 19.776], [7.567, 1.298, 19.351], [3.972, 4.781, 17.86], [7.388, 6.934, 17.785], [9.07, 3.04, 23.841], [7.325, 2.989, 21.88], [2.081, 9.66, 22.35], [9.066, 6.87, 19.727], [0.329, 5.517, 22.072], [3.735, 8.576, 19.597], [2.524, 6.971, 20.043], [0.513, 3.228, 19.63], [1.306, 0.789, 14.131], [10.408, 3.937, 17.717], [7.419, 9.355, 18.219], [4.173, 6.202, 14.54], [9.829, 6.634, 16.381], [0.327, 8.242, 21.872], [7.335, 6.996, 23.464], [10.324, 10.476, 15.32], [7.337, 8.241, 21.875], [1.028, 3.38, 15.295], [2.605, 8.456, 17.845], [7.456, 4.175, 17.797], [1.937, 9.533, 20.215], [4.572, 9.186, 12.565], [2.581, 2.494, 14.005], [1.882, 0.363, 18.397], [5.693, 9.51, 20.12], [9.468, 3.001, 15.8], [5.57, 2.33, 18.27], [7.236, 0.58, 14.796], [2.411, 9.553, 13.671], [5.662, 4.831, 14.98], [5.38, 3.669, 16.849], [0.112, 9.144, 18.19], [1.127, 0.607, 16.672], [5.247, 6.545, 12.762], [0.677, 6.351, 18.434], [2.059, 3.997, 16.872], [8.313, 4.354, 14.71], [3.903, 0.04, 18.634], [9.162, 0.126, 18.676]]}, "structure_after_r2SCAN": {"cell_angstrom": [10.5, 10.5, 29.0], "elements": "O O O O O O Si Si Si O O O Si O Si Si Si Si O O O O O Si O O O Si O O Si O O O Si O O O Si O O Si O O O O O Si Si O Si O O O O O Si O O Si O Si O Si Si Si O O Si O O O O Hf Hf O Hf Hf O O Hf O O O Hf O O O O O O O Hf O Hf O O O O O Hf Hf O O O Hf Hf Hf O Hf O Hf O O O Hf O Hf O O O O O Hf O O O O O Hf O O Hf O Hf O O O Hf O O Hf Hf O O O O O O Tm Zr O Tm O Tm Tm O Zr O O O O Zr O O Zr", "tags": "1100110000001101000110000111010110110110110000010000101110000101010101111222211212222121212221212122212221121111211212122121111222121111111122121111111111111111111111", "positions_angstrom": [[3.079, 4.563, 13.143], [0.854, 5.33, 11.79], [2.245, 6.961, 5.898], [9.739, 0.756, 5.111], [0.43, 1.242, 10.863], [7.207, 10.142, 9.938], [4.377, 3.445, 6.679], [8.325, 4.834, 6.459], [2.793, 5.748, 6.826], [3.972, 4.904, 6.047], [1.731, 2.239, 8.749], [9.006, 8.667, 5.439], [4.967, 0.136, 12.036], [2.99, 7.388, 13.113], [6.05, 4.673, 8.687], [7.806, 0.385, 11.25], [5.438, 9.182, 6.515], [8.047, 7.608, 6.236], [8.058, 1.578, 6.882], [2.116, 3.056, 11.382], [3.926, 7.705, 10.514], [2.16, 9.079, 7.648], [0.265, 2.458, 6.688], [9.608, 6.411, 8.47], [4.755, 3.789, 8.239], [6.908, 3.955, 9.86], [1.19, 9.542, 12.197], [0.203, 10.167, 11.148], [3.973, 8.956, 5.84], [8.789, 4.359, 11.752], [6.451, 1.424, 6.759], [8.009, 1.954, 11.015], [3.186, 5.246, 10.468], [10.213, 9.863, 7.318], [10.046, 4.908, 10.931], [0.03, 3.709, 9.942], [1.187, 9.284, 5.241], [5.534, 6.046, 9.332], [6.722, 3.823, 14.126], [9.506, 5.06, 7.572], [9.484, 6.125, 10.034], [2.353, 4.672, 11.723], [5.422, 9.258, 8.158], [1.712, 4.614, 7.298], [3.032, 2.526, 6.565], [6.487, 8.022, 6.109], [5.645, 2.652, 6.047], [3.973, 6.372, 9.602], [9.346, 2.083, 6.022], [3.34, 6.514, 8.138], [2.411, 8.58, 6.112], [6.914, 4.845, 7.306], [6.592, 0.312, 12.414], [8.411, 7.38, 7.845], [0.434, 9.429, 9.747], [9.137, 10.082, 11.645], [1.091, 2.519, 10.204], [0.404, 7.352, 8.241], [8.251, 6.157, 5.522], [1.647, 2.975, 7.32], [6.047, 0.08, 5.956], [4.274, 7.585, 12.098], [5.942, 1.275, 8.292], [7.517, 3.479, 11.282], [10.173, 9.781, 5.697], [5.798, 10.447, 9.194], [8.738, 3.546, 5.538], [4.772, 0.264, 10.429], [0.667, 8.96, 8.262], [6.481, 3.551, 12.526], [9.11, 1.192, 14.126], [3.962, 0.938, 12.975], [5.52, 4.257, 19.892], [1.99, 4.284, 21.994], [8.987, 4.278, 22.0], [0.238, 0.143, 21.702], [0.244, 6.868, 23.095], [7.206, 7.845, 19.375], [8.267, 9.145, 15.055], [7.241, 5.393, 21.715], [8.993, 5.554, 17.691], [7.241, 0.144, 21.709], [5.493, 5.724, 23.526], [0.223, 2.864, 21.511], [3.74, 1.615, 23.095], [8.94, 9.188, 19.882], [1.988, 0.475, 23.512], [0.049, 1.039, 19.186], [5.487, 2.912, 23.479], [5.058, 6.97, 19.179], [1.998, 8.168, 23.458], [3.757, 8.117, 21.506], [0.235, 1.616, 23.094], [0.932, 8.602, 14.875], [3.748, 6.87, 23.094], [1.918, 2.243, 17.93], [8.994, 8.165, 23.472], [2.333, 5.92, 15.688], [1.994, 5.728, 23.518], [1.982, 2.914, 23.461], [5.494, 9.53, 21.99], [0.993, 7.297, 16.414], [8.99, 0.47, 23.52], [3.743, 0.144, 21.7], [5.498, 8.166, 23.47], [7.119, 3.062, 19.314], [5.802, 0.218, 18.1], [5.493, 4.279, 22.003], [5.787, 10.007, 16.155], [3.776, 5.352, 19.448], [2.004, 4.186, 19.845], [6.841, 8.171, 16.091], [5.485, 0.469, 23.518], [9.0, 3.855, 19.751], [3.537, 3.011, 15.648], [7.238, 1.616, 23.102], [6.219, 2.488, 14.971], [8.989, 9.529, 21.993], [8.179, 1.113, 16.612], [8.996, 5.722, 23.524], [3.748, 2.865, 21.514], [5.131, 7.469, 15.328], [3.745, 5.392, 21.71], [0.279, 7.693, 19.468], [7.487, 1.114, 19.132], [3.858, 4.693, 17.565], [7.256, 6.778, 17.51], [8.981, 2.913, 23.478], [7.236, 2.863, 21.517], [1.992, 9.534, 21.986], [8.922, 6.673, 19.448], [0.24, 5.39, 21.709], [3.631, 8.484, 19.208], [2.42, 6.892, 19.619], [0.407, 3.0, 19.327], [1.451, 0.674, 14.333], [10.317, 3.769, 17.455], [7.345, 9.219, 17.872], [4.054, 6.096, 14.406], [9.638, 6.476, 16.093], [0.238, 8.115, 21.509], [7.246, 6.87, 23.101], [10.207, 10.234, 14.914], [7.247, 8.114, 21.512], [0.958, 3.313, 15.058], [2.454, 8.52, 17.431], [7.386, 4.027, 17.502], [1.83, 9.46, 19.836], [4.671, 9.116, 12.523], [2.545, 2.446, 13.839], [1.729, 0.132, 18.063], [5.596, 9.4, 19.761], [9.39, 2.793, 15.644], [5.49, 2.208, 18.014], [7.116, 0.552, 14.767], [2.556, 9.484, 13.697], [5.618, 4.83, 14.829], [5.309, 3.584, 16.634], [-0.061, 8.816, 17.822], [0.142, 0.461, 16.678], [5.221, 6.444, 12.631], [0.537, 6.165, 18.136], [1.948, 3.922, 16.647], [8.207, 4.141, 14.563], [3.785, -0.028, 18.296], [9.082, 0.035, 18.148]]}, "notes_on_the_results": {"known_limit": "Where our DFT code holds a lanthanide's 4f shell in the core, it uses pslibrary's PAW files with an added f projector. That projector was set by agreement with VASP, so a repeat in VASP isn't wholly independent. "}, "run_times": ["melt and quench of 2 cells with the learned potential PET-MAD, 64 runs (166 atoms): 2,627 to 6,850 s each on 4 vCPUs (AMD EPYC, Intel Xeon).", "r²SCAN relaxation in our DFT code, 128 runs (166 atoms): 137 to 1,995 s each on 16 vCPUs (AMD EPYC, Intel Xeon).", "HSE06 single point in our DFT code, 4 runs (166 atoms): 693 to 1,357 s each on 16 vCPUs (AMD EPYC, Intel Xeon)."]}